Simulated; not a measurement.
{"formula": "Rb3Fe(PO4)2", "space_group": "C2/m", "property": "relaxed structure and formation energy", "method": {"name": "r²SCAN+U (U = 2.5 eV on Fe)", "program": "dft", "known_error": "On oxides and halides with a U in our tests, it missed measured formation enthalpies by 0.03 eV per atom and volumes by 1% on average. Its competing phases and elements may have used any of our builds. Put on one zero, their energies agreed within 0.13 meV per atom in nine of ten, but about one magnetic run in fifty ended in another state."}, "notes": ["A learned potential took the relaxation's first steps, and DFT finished it. No distortion of lower symmetry was looked for, except any that an order of spins or orbitals brings, so the crystal may be unstable against one.", "The hull is built from a list of measured and predicted phases of these elements, in the same method. Most of those were relaxed by a learned potential and then loosely by DFT, which in a few left the potential's cell as it was.", "The energies of the metals with a U, and of O₂, F₂ and Cl₂, each have a shift that is fitted to measured formation enthalpies.", "A label such as Rb1 counts that element's sites, in the structure's order.", "The formation energy is relative to bcc Rb, Fe's fitted energy, black P (measured enthalpies usually start from red P or else from white P, which lies higher) and O₂'s fitted energy.", "Its gap is called direct or indirect in the zone of the magnetic cell, which is twice as large as the crystal's primitive cell and folds its bands.", "In our tests on oxides, the gap in r²SCAN with a U missed measured ones by 0.5 eV on average, and was about as often too wide as too narrow.", "r²SCAN+U can choose the wrong magnetic order, or give one to a crystal that really has none."], "structure": {"cell": {"a": 9.325, "b": 5.446, "c": 8.044, "beta": 90.48}, "sites": [["Rb", "2a", 0, 0, 0], ["Rb", "4i", 0.3435, 0, 0.7641], ["Fe", "2c", 0, 0, 0.5], ["P", "4i", 0.3253, 0, 0.297], ["O", "4i", 0.1619, 0, 0.3342], ["O", "4i", 0.3425, 0, 0.1087], ["O", "8j", 0.1039, 0.2666, 0.6301]], "relaxed_in": "r²SCAN+U (U = 2.5 eV on Fe)", "before_relaxation": {"source": "a calculated one, made by putting other elements into a structure from the Materials Project or the Crystallography Open Database and relaxing it with the learned potential PET-OMat", "space_group": "C2/m", "cell": {"a": 9.457, "b": 5.489, "c": 8.183, "beta": 90.62}, "sites": [["Rb", "2a", 0, 0, 0], ["Rb", "4i", 0.3435, 0, 0.7665], ["Fe", "2c", 0, 0, 0.5], ["P", "4i", 0.3256, 0, 0.2985], ["O", "4i", 0.1633, 0, 0.3377], ["O", "4i", 0.3399, 0, 0.1113], ["O", "8j", 0.1025, 0.2663, 0.6309]]}}, "values": {"formation_energy_eV_per_atom": -2.38, "energy_above_hull_meV_per_atom": 0, "band_gap_eV": 2.33, "gap_is_direct": true, "least_direct_gap_eV": 2.33, "density_g_per_cm3": 4.08, "volume_Å3_per_atom": 14.59, "magnetic_order": "antiferromagnetic", "kind_of_order_is_decided_in_this_method": true, "net_moment_μB_per_formula_unit": 0.0, "dimensions_of_bonding": 3, "is_polar": false, "nearest_neighbours_Å": {"P–O": 1.52, "Fe–O": 2.02, "Rb–O": 2.77}, "neighbours": {"Rb1": "12 O at 3.07 to 3.46 Å", "Rb2": "8 O at 2.77 to 3.09 Å [4 more O at 3.39 to 3.46 Å]", "Fe": "6 O (2 at 2.02 and 4 at 2.03 Å) [FeO₆ octahedron]", "P": "4 O (1 at 1.52, 2 at 1.55 and 1 at 1.56 Å)", "O1": "1 P at 1.56 Å, 1 Fe at 2.02 Å (P–O–Fe 150°) and 3 Rb (2 at 2.84 and 1 at 3.07 Å)", "O2": "1 P at 1.52 Å and 7 Rb at 2.77 to 3.39 Å", "O3": "1 P at 1.55 Å, 1 Fe at 2.03 Å (P–O–Fe 170°) and 4 Rb (1 at 2.87, 1 at 2.95 and 2 at 3.46 Å)"}, "shortest_distances_of_other_pairs_Å": {"Rb–P": 3.13, "Rb–Rb": 3.62, "Rb–Fe": 3.76}, "lowest_mixture_of_other_formulas": [{"formula": "Rb5P3O10", "space_group": "C2/c", "share_of_atoms": 0.735, "formation_energy_eV_per_atom": -2.515, "structure_is_by_analogy": true}, {"formula": "Fe2O3", "space_group": "R-3c", "share_of_atoms": 0.153, "formation_energy_eV_per_atom": -1.703, "structure_is_from": "the Materials Project"}, {"formula": "RbFeP2O7", "space_group": "P2_1/c", "share_of_atoms": 0.112, "formation_energy_eV_per_atom": -2.406, "structure_is_from": "the Materials Project"}], "energy_above_that_mixture_meV_per_atom": -1}, "notes_on_the_results": {"notes": ["Through its 6 O, Fe shares corners with 6 P. Through its 4 O, P shares corners with 3 Fe. That count leaves out Rb.", "Another structure of this formula, one built by analogy with a form of Na₃FeP₂O₈, in space group C2/c, lies 2 meV per atom below the crystal, which counts as a tie, and has nearly the same volume.", "Occupations of the d shells' natural orbitals, out of 1 for each spin, with U = 2.5 eV on Fe: Fe, majority 1.00, 0.99 × 4 and minority 0.21, 0.18, 0.11 × 2, 0.09."]}, "run_times": {"relaxation_and_ground_state": ["The learned potential PET-OMat, first guess at the structure, which DFT may not use (14 atoms): 9 s on 4 vCPUs (AMD EPYC).", "r²SCAN+U single point, 5 runs (14 atoms, spin-polarised): from 9 s (48 k-points, light settings) to 16 s (48 k-points) on 4 vCPUs, summing to 58 s.", "r²SCAN+U single point, 8 runs (spin-polarised): from 4 s (28 atoms, 24 k-points, light settings) to 15 s (14 atoms, 192 k-points) on 16 vCPUs, summing to 59 s.", "r²SCAN+U relaxation (14 atoms, 48 k-points, spin-polarised, 6 steps): 7 s on 16 vCPUs (AMD EPYC).", "r²SCAN+U single point (14 atoms, 48 k-points, light settings): 7 s on 4 vCPUs (AMD EPYC).", "r²SCAN+U single point with band energies, 3 runs (28 atoms, 96 k-points, spin-polarised): from 14 s (bands at 15 k-points) to 72 s (bands at 106 k-points) on 16 vCPUs, summing to 1.9 min.", "Together these used 52 vCPU-minutes."]}}